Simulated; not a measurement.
{"defect": "interstitial O", "place": "3.2 Å into the amorphous ZrO₂ from interface 3, the second interface of SiO₂ with ZrO₂", "stack": "ZrO₂/SiO₂ on Si(001)", "series": ["interstitial O in a stack of ZrO₂/SiO₂ on Si(001), by its depth at interface 3, the second interface of SiO₂ with ZrO₂"], "model": "The clean cell has 289 atoms and is 10.9 × 10.9 Å in the plane. It repeats 16 Å of Si, 6 Å of amorphous SiO₂, 10 Å of amorphous ZrO₂ and 6 Å of amorphous SiO₂, with no vacuum. The cell is a periodic stack of 16 Å of Si(001), at its own r²SCAN lattice in the plane, and 10 Å of amorphous ZrO₂, of about 5.5 g/cm³, with 6 Å of amorphous SiO₂ between them on each side. The channel's two faces have 24 Si–O and 4 Si–H bonds, and 2 Si–Si between their own atoms. The film has just enough oxygen to close every shell. The learned potentials NEP89 and PET-MAD melted the film and cooled it over about 160 ps, with restraints that kept the faces' chosen bonds, the layers and a small dipole, and kept it from crystallising. It was chosen from several such quenches for a clean gap and a weak field in the channel, in r²SCAN, as HfO₂/SiO₂ on Si(001), whose elements were then changed. r²SCAN made and undid 12 defects in it, to let it settle, and relaxed its atoms and its period. A real interface has many local structures, and this is only one model.", "method": "Plane-wave PAW DFT in our DFT code, with waves that fade out about a cutoff of 510 eV and end at 561, the one k-point (¼, ¼, ¼) and 0.01 eV of Gaussian smearing. The meta-GGA r²SCAN and the screened hybrid HSE06 each relaxed all the atoms, at a fixed lattice. The learned potential PET-MAD, which knows no charge, relaxed 76 starts near this site and proposed 22 forms. Rough neutral single points, and then the relaxed states' orbitals, suggested which charges could be stable with the Fermi level between about -1.6 and 1.8 eV on HSE06's scale below. No charge past ±4 was tried, nor past ±2 in a cell that differs from the clean one only by an O atom or an added H. r²SCAN relaxed the likeliest forms, and some that were built by rule, with the charge 0, −1 or −2. In each charge that it held, it also relaxed any new form among the lowest two that another learned potential found from those forms and 32 or more distortions. That search had two rounds, whose starts and forms are counted together, repeats included. The second had more and other distortions, and handed up to twice as many forms to r²SCAN. HSE06 relaxed the lowest of them and further starts, with the charge −1 or −2. Each charge's lowest state was then solved again, in every functional, with a free spin and a search for lower electronic states. A charge counts only if it stays at the defect. Its periodic images are removed by this study's own solution of Komsa and Pasquarello's model, with a Gaussian charge and a fitted dipole between layers of calculated permittivity, lined up at the far atoms. As a check, HSE06 relaxed each state again in a cell of twice the area, without that search. A layer's band edges are calculated apart, in the same functional on a k-mesh, and lined up by the potential at its inner atoms. They are the bulk material's, and lack a thin layer's confinement, though a monolayer's are those of the lone sheet. A crystal's have r²SCAN's shift from spin–orbit coupling, which nothing else has, and a glass's lie in the tails of its bands. No energy has vibrations or temperature.", "known_errors": "Against 10 measured levels of dangling bonds at Si and SiC under SiO₂, HSE06 was 0.58 eV off on average (28% of the gap). That failed our check, as it did no better between like cases than predicting no change. On Si its +1/0 levels were on average 0.31 eV too low (28%), and its 0/−1 levels 0.13 eV too high (12%). On SiC those of a C adatom over a second-layer C, which may not be the measured centre, were 2.01 eV too high (62%). Against 46 measured levels of main-group defects in bulk crystals, placed in the middle of such stacks' channels, HSE06 gave a value for 43, and was 0.13 eV off on average (7% of the gap). That missed our marks, but beat predicting no change between like cases. Against 24 measured levels of transition metals placed likewise, HSE06 was 0.18 eV off on average (13% of the gap). That passed our check. Against 9 measured levels in insulators, which are less surely assigned, HSE06 gave a value for 7, and was 0.54 eV off on average (8% of the insulator's calculated gap), mostly too low. That missed our marks, but beat predicting no change between like cases. Against 36 measured valence offsets at insulators, HSE06 was 0.73 eV off on average (36% of their size), mostly too low. That missed our marks, but beat predicting no change between like cases. HSE06's isotropic hyperfine couplings were a median of 22% from 9 measured ones. That missed our marks, but beat predicting no change between like cases. This stack's HSE06 barrier for holes from Si into amorphous SiO₂, as a mean over its interfaces, is 0.61 eV (14%) under the median of 4 laboratories' measurements. This stack's HSE06 barrier for electrons from the valence edge of Si into amorphous SiO₂, as a mean over its interfaces, is 0.63 eV (15%) under the median of 2 laboratories' measurements. A 4×4 k-mesh moved r²SCAN's formation energies of seven defects by up to 0.03 eV (about 1%) in a stack on Si that is 12 Å wide, and a Si vacancy's by 0.18 eV (about 5%) in one of 11 Å. The search for forms had one round unless the method says two, and it can miss a lower one, above all in a glass. After one round, a harder search put some charge over 0.1 eV lower in r²SCAN in 18 of 70 random defects, by 0.55 eV on average (19% of those formation energies) and up to 1.3. After two, a third round did so in 8 of 50 others, by 0.47 eV on average (23% of those formation energies) and up to 1.0. A state with fewer than two unpaired electrons had our DFT code's light search for lower electronic states, and its standard one lowered none of 180 such states. In 139 defects, VASP's r²SCAN levels on the same structures differed by 0.02 eV on average (0.8% of the first layer's HSE06 gap).", "notes": ["A cell of twice the area moves HSE06's energy of charge −2 by -0.60 eV, so the values aren't converged to better than that.", "In a cell of twice the area, charge −2 relaxed to other bonds, which is part of its change there.", "None of the other charges that were tried gave HSE06 a deep level in that range. This cell can't show a shallow level.", "The defect may have further levels in its own layer's wider gap, since a charge whose orbital lies in the bands of Si can't be kept on it here."], "conventions": "Edges, levels and orbitals count from each functional's own valence edge of Si, where that layer comes nearest to the defect. A formation energy has the Fermi level there, and exchanges atoms with O₂ molecules. Atoms keep their numbers in the clean stack. The near atoms' places count from the defect's centre, with z across the layers. Each is at its periodic image nearest that, so a bond may cross the cell's edge. An IAO charge is an atom's charge in our DFT code's intrinsic atomic orbitals.", "band_edges_eV": {"HSE06": {"Si": {"valence": 0.0, "conduction": 1.13}, "amorphous ZrO₂": {"valence": -3.24, "conduction": 1.82}, "amorphous SiO₂": {"valence": -3.85, "conduction": 3.62}}, "HISS": {"Si": {"valence": 0.0, "conduction": 1.41}, "amorphous ZrO₂": {"valence": -3.66, "conduction": 2.19}, "amorphous SiO₂": {"valence": -4.37, "conduction": 4.17}}, "TASK": {"Si": {"valence": 0.0, "conduction": 1.0}, "amorphous ZrO₂": {"valence": -3.01, "conduction": 1.67}, "amorphous SiO₂": {"valence": -3.62, "conduction": 4.88}}, "r²SCAN": {"Si": {"valence": 0.0, "conduction": 0.76}, "amorphous ZrO₂": {"valence": -2.78, "conduction": 1.22}, "amorphous SiO₂": {"valence": -3.26, "conduction": 3.1}}, "G₀W₀ from HSE06, in the bulk crystal, on HSE06's scale, with no like correction to the defect's levels": {"known_error": "G₀W₀'s edges aren't shown to be better than the hybrids'. It has no vertex terms or vibrations, its gap of Si is 1.41 eV, or 26% over the 1.12 measured at room temperature, and a start from r²SCAN made seven crystals' gaps 6 to 15% narrower.", "Si": {"valence": -0.55, "conduction": 0.86}}}, "lowest held charges as the Fermi level rises through the gap of Si": {"HSE06": ["−2"], "HISS": ["−2"], "TASK": ["−2"], "r²SCAN": ["−2"]}, "charge_states": [{"charge": "−2", "formation_energy_eV": {"HSE06": -2.61, "HISS": -2.46, "r²SCAN": -3.56}, "in_HSE06": {"net_spin_moment_mu_B": 0, "atoms": [{"atom": "O290", "bonds_angstrom": {"Zr136": 2.034, "Zr287": 2.178, "Zr204": 2.297}, "bond_angles_degrees": [101.7, 107.0, 151.3], "iao_charge": -0.83}, {"atom": "Zr136", "bonds_angstrom": {"O226": 2.011, "O290": 2.034, "O288": 2.1, "O238": 2.122, "O167": 2.147, "O124": 2.147}, "iao_charge": 1.57, "iao_charge_in_the_clean_stack": 1.61}, {"atom": "O165", "bonds_angstrom": {"Zr148": 2.011, "Zr168": 2.191, "Zr274": 2.245}, "bond_angles_degrees": [110.1, 110.5, 117.1], "iao_charge": -0.81, "iao_charge_in_the_clean_stack": -0.82}, {"atom": "Zr150", "bonds_angstrom": {"O247": 2.006, "O246": 2.086, "O218": 2.112, "O248": 2.134, "O261": 2.259, "O124": 2.266}, "iao_charge": 1.66, "iao_charge_in_the_clean_stack": 1.65}, {"atom": "O178", "bonds_angstrom": {"Si222": 1.591, "Zr250": 2.096}, "bond_angles_degrees": [111.4], "iao_charge": -0.9, "iao_charge_in_the_clean_stack": -0.91}, {"atom": "Zr253", "bonds_angstrom": {"O197": 1.99, "O179": 2.053, "O195": 2.078, "O231": 2.114, "O121": 2.157, "O244": 2.435}, "iao_charge": 1.62, "iao_charge_in_the_clean_stack": 1.61}, {"atom": "O259", "bonds_angstrom": {"Si189": 1.612, "Zr260": 1.954}, "bond_angles_degrees": [171.4], "iao_charge": -0.85, "iao_charge_in_the_clean_stack": -0.87}], "new_bonds_angstrom": {"O124–Zr150": 2.27, "Zr126–O207": 2.57, "Zr136–O290": 2.03, "O165–Zr274": 2.25, "Zr204–O290": 2.3, "O244–Zr253": 2.44, "Zr287–O290": 2.18}, "broken_bonds_angstrom": {"Zr136–O165": 3.35, "Zr150–O178": 2.9, "Zr253–O259": 3.29}, "largest_move_of_a_host_atom_angstrom": {"within 5 Å": 0.67, "beyond": 0.74}, "included_correction_for_periodic_images_eV": -0.69, "near_atoms_angstrom": {"O290": [0.0, 0.0, 0.0], "Zr136": [-0.01, -1.98, -0.47], "Zr287": [-2.07, 0.68, -0.05], "Zr204": [2.24, 0.38, 0.34], "O227": [-0.66, 2.45, -0.15], "O124": [-1.88, -1.24, -1.24], "O219": [1.3, 0.85, 2.14], "O288": [2.04, -1.69, -0.17], "O226": [-0.36, -2.65, 1.39], "Zr126": [0.27, 2.59, 1.54], "O238": [0.45, -1.68, -2.52], "O212": [-1.89, 1.27, -2.11], "O207": [-2.05, 1.55, 1.89], "O128": [0.42, 1.01, -3.08], "O248": [-3.06, -0.76, 1.02], "Zr176": [-1.18, -0.49, -3.13], "O137": [2.07, 2.63, 0.59], "O167": [-0.84, -3.95, -0.68], "O261": [-4.14, 0.29, -1.25], "Zr150": [-3.95, -1.86, -0.57], "Zr168": [3.29, -2.98, -1.24], "O165": [1.9, -4.66, -1.03], "O247": [4.94, -1.71, -0.66], "Zr148": [2.44, 4.74, 0.21], "O218": [-4.34, -1.8, -2.65], "O246": [-3.72, -3.91, -0.89], "Si222": [-3.44, -3.33, 3.08], "O178": [-4.51, -3.28, 1.9], "O197": [-3.41, 2.61, -4.14], "Zr274": [1.38, 5.39, -3.05], "O244": [-4.32, 4.38, -2.23], "O179": [-3.09, -4.65, -3.66], "Zr250": [4.75, -4.54, 2.29], "O231": [-1.79, 4.86, -5.33], "Zr253": [-3.74, 4.52, -4.59], "O121": [-3.61, 3.46, -6.46], "O195": [5.21, 5.11, -5.05], "Zr260": [-4.49, -3.37, -7.34], "Si189": [-3.97, 4.05, -7.94], "O259": [-4.33, -5.29, -7.64]}}, "change of HSE06's formation energy in a cell of twice the area, eV": -0.6}], "to_add_to_HSE06's_formation_energies_eV": {"with O from amorphous ZrO₂ that is in equilibrium with the element Zr": 5.16, "with O from amorphous SiO₂ that is in equilibrium with the element Si": 4.29}, "charges_tried_and_not_held": {"HSE06": {"−1": "a hole lay in the stack's own filled states, wholly or in part"}, "r²SCAN": {"−1": "a hole lay in the stack's own filled states, wholly or in part"}}, "agreement_of_the_functionals": {"formation_energies_of_one_sign": "1 of 1"}, "run_times": ["r²SCAN relaxation in our DFT code, 11 runs (289 to 290 atoms): 106 to 454 s each on 16 vCPUs (AMD EPYC).", "search of the defect's forms with the learned potential PET-MAD, 2 runs (290 atoms): 423 to 483 s each on 16 vCPUs (AMD EPYC, Intel Xeon).", "r²SCAN single point with a search for lower states in our DFT code, 2 runs (289 to 290 atoms): 267 to 376 s each on 16 vCPUs (AMD EPYC).", "r²SCAN rough single points on the proposed forms in our DFT code, 6 runs (290 atoms): 76 to 158 s each on 16 vCPUs (AMD EPYC).", "relaxations with a learned potential, and not DFT, 2 runs (290 atoms): 10 to 18 s each on one shared H100.", "HSE06 relaxation in our DFT code (289 atoms): 528 s on 32 vCPUs (AMD EPYC).", "HSE06 single point with a search for lower states in our DFT code (289 atoms): 1,065 s on 32 vCPUs (AMD EPYC).", "HSE06 relaxation in our DFT code (290 atoms): 26 s on one H200.", "HSE06 relaxation in our DFT code, 2 runs (290 to 578 atoms): 48 to 58 s each on one H100.", "HSE06 single point with a search for lower states in our DFT code (290 atoms): 63 s on one H200.", "HISS single point with a search for lower states in our DFT code (290 atoms): 76 s on one H200.", "HISS single point with a search for lower states in our DFT code (289 atoms): 1,199 s on 32 vCPUs (AMD EPYC).", "TASK single point with a search for lower states in our DFT code, 2 runs (289 to 290 atoms): 371 to 471 s each on 16 vCPUs (AMD EPYC).", "HSE06 relaxation in our DFT code (579 atoms): 3,010 s on 60 vCPUs (AMD EPYC)."]}